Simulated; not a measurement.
{"film": "amorphous Ga–Zn oxide (Ga:Zn = 2:1)", "defect": "one H in an oxygen vacancy", "method": "Plane-wave PAW DFT in VASP 6.6.1, with the potentials In_d, Ga_d_GW, Zn, O and H, at 450 eV, in a periodic amorphous cell of about 72 metal atoms, made self-consistent at the one k-point (¼, ¼, ¼). Each run begins with a rough one in PBEsol, which in a charged cell gives a BRMIX warning, as it starts from neutral atoms. Every run is a single point at a structure that r²SCAN relaxed in our DFT code, in a cell that a learned potential had quenched. A defect's structure is a minimum from a search about one site. It needn't be the lowest there, nor its charge the stable one. The cell has one defect for about 100 O, and a uniform background cancels any charge. Its O are matched to the perfect film's by the least movement, which also names any vacant site, and a distance from the defect is from the nearest of that site and its H. r²SCAN and LAK are meta-GGAs, and HSE06 is a screened hybrid. A quadrupole coupling, as NMR sees it, is C_Q = eQV_zz/h, where V_zz is the largest principal value in size of the electric field gradient at the nucleus, with the atoms at rest and no spin. η is that tensor's asymmetry, from 0 to 1, and near 1 the sign of C_Q means little. Q is 2.85783 for ²H, −25.58 for ¹⁷O, 772 for ¹¹⁵In, 107 for ⁷¹Ga and 122 for ⁶⁷Zn, in mb (Pyykkö, Mol. Phys. 116, 1328, 2018), the last good to 8%. The cores are frozen, so their polarisation is left out. The atoms described are any H, any hydroxyl's O, the nearest metal to any H on metal and, where electrons are trapped, the nearby metal or pair of metals whose spheres gain most s electrons in r²SCAN. Beside an H, those must also match the metals that hold the electrons in our DFT code. If that leaves no O or no metal, the most changed one is added, which is that within 4 Å whose 1s level the defect moves most, up or down. In, Ga and Zn count as bonded to O within 2.65, 2.35 and 2.5 Å, and to H within 2.45, 2.2 and 2.25, and H to O within 1.3.", "film's_making": "The film is modelled by 8 cubic, periodic and stoichiometric cells of 168 atoms, with no surface and no hydrogen of their own. A learned potential cooled each from a melt, at 10 K/ps from 1,900 to 700 K, at no pressure. r²SCAN relaxed the cells to zero pressure, though a cube keeps a shear stress of about 1 GPa, and aged them: it put a vacancy (neutral, and +2) or a proton at each O, or a hydride beside each metal atom, relaxed, undid that and relaxed again, and kept any form that was over 0.04 eV lower with no O–O or metal–metal bond. A wider search can still find lower ones. A sputtered or ALD film isn't made so, and its structure may differ.", "known_errors": "Against PySCF's r²SCAN with all electrons in 11 small molecules, the gradients at In, Ga and Zn were on average 10 to 12% too small with the usual potentials, and 2 to 4% with semicore ones, which free the next s and p shells. With either they were about 4% too small at O, and 3% too large at H. In four cells of amorphous InGaZnO₄, semicore potentials raised In's by 10%, Ga's by 9% and Zn's by 4%. No value here is corrected for that. In five defects' cells with the usual potentials, a cutoff of 600 eV or four k-points moved an element's in r²SCAN by under 1% on average. No larger cell was tried, and no second code has repeated a film.", "lab_check": "Against seven measured couplings of Zn, Ga and O in crystalline oxides and hydroxides, r²SCAN's median miss was 20%, which misses our bar of 15%, LAK's 20% and HSE06's 18%. r²SCAN's were 20 to 26% too small at three Ga, 43% at the one Zn, and up to 17% too large at three O. With semicore potentials, which we tried afterwards, its median miss was 18%. We found none at In or H, or in a film.", "series": "Quadrupole couplings: single H atoms in oxygen vacancies in amorphous Ga–Zn oxide (Ga:Zn = 2:1)", "cell": {"name": "cell 4, site 104", "atoms_with_no_defect": "Ga48 Zn24 O96", "side_Å": 12.8, "film's_density_g/cm³": 5.08}, "charge": "+1", "hydrogen_is": "H on metal", "metals_about_the_vacant_site_in_the_perfect_film": "Ga2Zn", "atoms_within_4_Å_of_the_defect_or_described_below,_by_their_numbers_in_this_cell,_xyz_in_Å": "the vacant site: -0.04 -0.39 -0.10; H 167: 0.00 0.00 0.00; Ga 34: -1.16 0.87 -0.56; O 102: -1.72 0.12 -2.17; O 99: -0.97 2.35 1.15; O 87: 2.27 -1.09 1.38; Ga 32: 2.79 0.46 0.57; O 158: 1.89 1.80 1.46; O 153: -2.91 0.66 0.26; Zn 61: 0.88 -1.09 2.67; O 106: 1.54 -2.73 -1.13; O 81: 2.73 0.13 -1.25; O 84: -0.87 2.57 -1.34; O 117: -0.31 0.30 3.12; Ga 47: 2.14 -1.32 -2.18; Ga 13: 0.35 1.91 2.51; Ga 43: -0.50 0.19 -3.50; O 136: 0.10 -2.88 2.43; O 139: -2.63 -1.53 2.06; O 116: 0.97 -0.90 -3.49; Ga 16: -2.70 1.93 1.59; Ga 17: -3.62 -1.02 0.58; O 163: -3.50 -2.01 -0.93; Zn 70: -2.89 -1.33 -2.64; Ga 10: -1.73 -3.09 2.30", "about_this_form": ["The film doesn't go back once this defect is undone, so its changes include a lasting rearrangement."], "nuclei": [{"nucleus": "²H of atom 167", "is": "an H on metal", "neighbours_(and_how_many_O_each_metal_has)": "Ga at 1.55 Å (4 O); nearest O at 2.77 and 2.79 Å", "C_Q_MHz": {"r²SCAN": 0.077, "LAK": 0.081, "HSE06": 0.078}, "η": {"r²SCAN": 0.01, "LAK": 0.02, "HSE06": 0.01}}, {"nucleus": "¹⁷O of atom 87", "is": "the most changed O within 4 Å", "neighbours_(and_how_many_O_each_metal_has)": "Ga at 1.83 Å (4 O), Zn at 1.89 Å (4 O), Zn at 1.90 Å (4 O)", "from_the_defect_Å": 2.83, "in_the_perfect_film": "Ga at 1.82 Å (4 O), Zn at 1.85 Å (4 O), Zn at 1.91 Å (4 O)", "moved_from_there_Å": 0.37, "in_the_perfect_film_in_r²SCAN": {"C_Q_MHz": 4.63, "η": 0.28}, "C_Q_MHz": {"r²SCAN": 3.45, "LAK": 3.16, "HSE06": 3.6}, "η": {"r²SCAN": 0.85, "LAK": 0.88, "HSE06": 0.85}}, {"nucleus": "⁷¹Ga of atom 34", "is": "the nearest metal to an H on metal", "neighbours": "O at 1.86, 1.90, 1.95 and 2.27 Å; H at 1.55 Å; nearest metal Ga at 2.86 Å", "from_the_defect_Å": 1.55, "in_the_perfect_film": "O at 1.84, 1.88, 1.89, 1.91 and 2.25 Å; nearest metal Ga at 2.84 Å", "moved_from_there_Å": 0.12, "in_the_perfect_film_in_r²SCAN": {"C_Q_MHz": -9.5, "η": 0.14}, "C_Q_MHz": {"r²SCAN": -28.7, "LAK": -28.4, "HSE06": -29.3}, "η": {"r²SCAN": 0.22, "LAK": 0.22, "HSE06": 0.22}}], "other_atoms_within_4_Å": {"columns": "the atom (and its neighbours), its distance from the defect in Å, C_Q in MHz in the perfect film in r²SCAN, the same here in r²SCAN, LAK and HSE06, and η here in r²SCAN", "rows": ["O 102 (Ga2Zn) 2.72 4.45 4.51 4.07 4.76 0.25", "O 99 (Ga4) 2.79 -2.39 3.42 3.26 3.50 0.30", "Ga 32 (4 O) 2.88 13.3 15.0 15.1 15.8 0.71", "O 158 (Ga2Zn) 2.99 5.78 5.92 5.51 6.10 0.79", "O 153 (Ga3) 2.99 3.95 4.11 3.84 4.28 0.52", "Zn 61 (4 O) 3.00 11.9 31.6 32.2 32.4 0.73", "O 106 (Ga2Zn) 3.01 4.91 5.09 4.81 5.17 0.40", "O 81 (Ga2Zn) 3.01 3.07 5.22 4.81 5.44 0.81", "O 84 (Ga3) 3.03 -4.30 4.67 4.26 4.93 0.78", "O 117 (GaZn2) 3.15 5.26 5.71 5.40 5.83 0.53", "Ga 47 (4 O) 3.15 14.6 15.7 15.7 16.4 0.22", "Ga 13 (4 O) 3.17 27.5 19.4 19.9 20.3 0.79", "Ga 43 (4 O) 3.48 -10.6 17.2 17.3 17.9 0.48", "O 136 (Ga2Zn) 3.54 5.19 5.35 4.92 5.54 0.45", "O 139 (Ga2Zn, was Ga2) 3.55 5.35 5.97 5.54 6.16 0.40", "O 116 (Ga3, was Ga2Zn) 3.57 4.24 5.26 4.93 5.43 0.48", "Ga 16 (4 O) 3.68 -18.0 -15.5 -15.5 -16.3 0.42", "Ga 17 (4 O) 3.69 -15.9 -15.1 -15.0 -15.8 0.50", "O 163 (GaZn2) 3.91 4.06 3.94 3.57 4.12 0.95", "Zn 70 (4 O, was 3 O) 3.93 43.5 40.9 41.8 41.2 0.23", "Ga 10 (4 O) 3.99 -15.0 11.4 11.5 12.0 0.57"]}, "run_times": ["r²SCAN ground state, with core levels and field gradients, in VASP, 2 runs (168 atoms): 364 to 762 s each on 16 vCPUs (AMD EPYC, Intel Xeon).", "LAK ground state, with core levels and field gradients, in VASP (168 atoms): 575 s on 16 vCPUs (Intel Xeon).", "HSE06 ground state, with core levels and field gradients, in VASP (168 atoms): 2,755 s on 16 vCPUs (AMD EPYC)."]}